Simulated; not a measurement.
{"formula": "Ta4FeAs", "space_group": "P4/mcc", "property": "magnetic ground state among collinear orders", "method": {"name": "r²SCAN", "program": "dft", "known_error": "On metals of V to Ni other than oxides and halides in our tests, it told rightly whether a magnet has a net moment or is an antiferromagnet in 82 of 96, made strong magnets' net moments 14% too large on average, and gave moments to 13 of 22 that have no magnetic order. Its competing phases and elements may have used any of our builds. Put on one zero, their energies agreed within 0.13 meV per atom in nine of ten, but about one magnetic run in fifty ended in another state."}, "notes": ["The moments are spins alone, and a site's is that within a sphere whose radius is about 0.4 of its atom's shortest bond.", "The values with spin–orbit coupling rest on a further run, with no atom moved and the spins started along c. All the others leave it out.", "Moments that are too large can reverse the polarisation's sign, as they do in iron.", "r²SCAN puts the magnetic metals Cr, Fe and Co too low in energy beside many of their compounds, so one that has been made can seem unstable, most of all where that element is among its competing phases.", "In our tests r²SCAN made most magnetic metals' net moments too large, a few by over half. A weak moment can be several times too large, and even a large one may not be real."], "caution": "Some of these results are doubtful; see the notes after them.", "structure": {"cell": {"a": 6.152, "c": 5.155}, "sites": [["Ta", "8m", 0.1471, 0.3254, 0], ["Fe", "2a", 0, 0, 0.25], ["As", "2c", 0.5, 0.5, 0.25]], "relaxed_in": "r²SCAN", "starting_structure": "a calculated one, made by putting other elements into a structure from the Materials Project or the Crystallography Open Database and relaxing it with the learned potential PET-OMat"}, "values": {"magnetic_order": "ferromagnetic", "kind_of_order_is_decided_in_this_method": false, "net_moment_μB_per_formula_unit": 0.16, "magnetisation_T": 0.019, "site_moments_μB": {"Fe": 0.16}, "spin_polarisation_at_fermi_level_percent": -7, "with_spin_orbit": {"net_spin_moment_μB_per_formula_unit": 0.0}, "without_it_on_the_same_k_points": {"net_spin_moment_μB_per_formula_unit": 0.11}, "list_of_orders": [{"order": "parallel spins", "energy_meV_per_magnetic_atom": -1.6}, {"order": "no moments", "energy_meV_per_magnetic_atom": 0}]}, "ground_state": {"method": "r²SCAN", "program": "dft", "energy_above_hull_meV_per_atom": 79}, "notes_on_the_results": {"notes": ["By their coarse meshes of k-points, the list's energies can be several meV off.", "The polarisation is averaged over about 0.1 eV, and is negative since it favours the minority spin.", "The magnetic order is undecided, since the lowest states are too close to rank with confidence. The values are for one of them. DFT often gives a metal weak moments that the real one lacks, so this one's may not be real.", "No state is clearly lower than this one, of those found from 15 collinear starts. The list's distances and energies, per Fe, are from rougher runs with fewer k-points, on the structure relaxed from parallel spins. With the two compared states relaxed and with the full k-points, the best other state lies 0.9 meV per Fe higher. One rougher run, whose opposed spins are slight within the atomic spheres, ended 1.0 meV per Fe above parallel spins, and isn't counted among the other states.", "The moments vanish in a run with spin–orbit coupling, so the magnetic order that is given may exist only without it."]}}